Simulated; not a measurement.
{"formula": "CdAl2Se4", "space_group": "I-4", "property": "Seebeck coefficient against doping and temperature", "of": {"carriers": "holes"}, "method": {"name": "Boltzmann equation at a constant relaxation time, on r²SCAN's bands with spin–orbit coupling and without rVV10", "program": "The DFT code and BoltzTraP2 26.3.1", "known_error": "In our only tests with gaps over 1 eV in r²SCAN, on three oxides and TiCoSb, whose gaps reach 2.2 eV, it fell short of all 14 measured coefficients, typically by a third."}, "notes": ["BoltzTraP2 interpolated the bands from 263 k-points that symmetry leaves distinct, and misses further points near the edges by about 2 meV.", "Each mass is that of one parabolic band with as many holes and the same conductivity or Seebeck coefficient.", "The values without an axis are for grains of all orientations side by side.", "While one sign of carrier conducts, the coefficient depends on how the relaxation time changes with energy, and not on its length. The second set of values has scattering in proportion to the density of states, which in doped crystals missed measurements by more, nearly always falling short, and sometimes had the wrong sign.", "Doping only moves the Fermi level in the static crystal's bands, which is crude at 10²¹ per cm³. Phonon drag and polarons are left out, and whether the crystal can be so doped or so heated isn't calculated.", "The remaining notes are on the crystal's structure and ground state.", "The gap in r²SCAN+rVV10 is typically 20 to 30% too narrow, by our tests."], "caution": "Some of these results are doubtful; see the notes after them.", "values": {"net_doping_per_cm3": [1e+18, 1e+19, 1e+20, 1e+21], "seebeck_coefficient_microvolt_per_K": {"300 K": [648, 451, 265, 112], "600 K": [757, 558, 362, 176], "900 K": [804, 606, 408, 214]}, "seebeck_coefficient_with_scattering_by_density_of_states_microvolt_per_K": {"300 K": [491, 299, 142, 41], "600 K": [652, 454, 263, 105], "900 K": [734, 536, 340, 163]}, "seebeck_coefficient_by_axis_microvolt_per_K": {"a": {"300 K": [643, 447, 262, 108], "600 K": [751, 552, 356, 170], "900 K": [799, 601, 403, 210]}, "c": {"300 K": [656, 459, 271, 119], "600 K": [766, 568, 372, 186], "900 K": [811, 613, 415, 220]}}, "conductivity_over_relaxation_time_1e18_per_ohm_m_s": {"300 K": [0.018, 0.18, 1.8, 15], "600 K": [0.013, 0.13, 1.3, 12], "900 K": [0.01, 0.1, 1.0, 9.3]}, "conductivity_over_relaxation_time_by_axis_1e18_per_ohm_m_s": {"a": {"300 K": [0.018, 0.17, 1.7, 14], "600 K": [0.012, 0.12, 1.2, 10], "900 K": [0.0092, 0.092, 0.91, 8.2]}, "c": {"300 K": [0.02, 0.2, 1.9, 17], "600 K": [0.015, 0.15, 1.5, 14], "900 K": [0.012, 0.12, 1.2, 11]}}, "fermi_level_below_the_valence_band_top_eV": {"300 K": [-0.11, -0.05, 0.02, 0.11], "600 K": [-0.31, -0.19, -0.07, 0.07], "900 K": [-0.53, -0.36, -0.18, 0.02]}, "conductivity_mass_in_electron_masses": {"300 K": [1.5, 1.6, 1.6, 1.9], "600 K": [2.1, 2.1, 2.2, 2.4], "900 K": [2.8, 2.8, 2.8, 3.0]}, "seebeck_mass_in_electron_masses": {"300 K": [3.3, 3.3, 3.6, 4.1], "600 K": [3.8, 3.8, 3.9, 3.9], "900 K": [3.7, 3.7, 3.7, 3.6]}, "highest_power_factor_over_relaxation_time_1e10_W_per_m_K2_s": {"300 K": 19, "600 K": 36, "900 K": 42}, "doping_at_that_power_factor_per_cm3": {"300 K": 7e+20, "600 K": 1e+21, "900 K": 1e+21}, "seebeck_coefficient_at_that_power_factor_microvolt_per_K": {"300 K": 134, "600 K": 176, "900 K": 214}, "gap_of_these_bands_eV": 2.6}, "structure": {"cell": {"a": 5.774, "c": 10.72}, "sites": [["Cd", "2a", 0, 0, 0], ["Al", "2b", 0, 0, 0.5], ["Al", "2c", 0, 0.5, 0.25], ["Se", "8g", 0.2343, 0.228, 0.3623]], "relaxed_in": "r²SCAN+rVV10", "starting_structure": "a measured one from the Crystallography Open Database"}, "ground_state": {"method": "r²SCAN+rVV10", "program": "dft", "energy_above_hull_meV_per_atom": 0, "magnetic_order": "none"}, "notes_on_the_results": {"notes": ["The bands have a gap of 2.60 eV, against a gap of 2.72 eV without spin–orbit coupling.", "Within 0.3 eV of their top, the valence bands have maxima at Γ (one valley), at Γ (one valley, 0.04 eV lower) and at a point near k = (0.43, 0.43, 0) (4 valleys, in one spin–orbit branch, 0.28 eV lower). Here k is in the reciprocal axes of the conventional cell. Valleys with a barrier of under 15 meV between them count as one. Where the coupling parts the spins, a valley that is named for a point may lie beside it.", "The highest power factor is sought among the dopings of 10¹⁷ to 10²¹ per cm³ that give the coefficient the carriers' own sign, and leave the Fermi level within 0.5 eV of the gap. At 600 and 900 K it is still rising at one of those limits.", "The remaining notes are on the crystal's structure and ground state.", "Learned potentials relaxed some other structures of this formula and put them higher, and DFT didn't calculate them, so one may still be lower."]}, "run_times": {"this_property": ["r²SCAN single point, 2 runs (7 atoms): 7 s (4×4×4 k-mesh) and 17 s (245 k-points) on 4 vCPUs (AMD EPYC).", "r²SCAN single point with band energies, 2 runs (7 atoms, 4×4×4 k-mesh): 10 s (bands at 18 k-points) and 16 s (bands at 62 k-points) on 4 vCPUs (AMD EPYC).", "r²SCAN+SOC single point with band energies, 3 runs (7 atoms, 4×4×4 k-mesh): from 11 s (bands at 39 k-points) to 29 s (bands at 138 k-points) on 16 vCPUs (AMD EPYC), summing to 67 s.", "BoltzTraP2, band interpolation and Boltzmann transport (7 atoms, 16 bands, 263 irreducible k-points): 8 s on 4 vCPUs (AMD EPYC).", "BoltzTraP2, band interpolation and search for valleys (7 atoms, 16 bands, 263 irreducible k-points): 4 s on 4 vCPUs (AMD EPYC).", "Together these used 22 vCPU-minutes."]}}